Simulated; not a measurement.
{"formula": "Rb5ClF4", "space_group": "C2/m", "property": "refractive index and optical absorption", "method": {"name": "r²SCAN+rVV10 by independent particles, moved to HSE06's gap, without excitons, local fields, phonons or spin–orbit coupling", "program": "dft", "known_error": "In our tests on 54 crystals with direct gaps over 1.2 eV, it missed the refractive index measured below the gap by 3% on average, while Abbe numbers were about a quarter too high, and absorption near the edge was often only half the measured."}, "notes": ["The onsets rest on HSE06's gap, which is too narrow in such halides, and leave out excitons, which lower a real edge and so take back part of that error. In our tests on five, that gap lay from 1.5 eV under the measured edge of absorption to 0.3 above it.", "The remaining notes are on the crystal's structure and ground state.", "The gap of a halide in r²SCAN+rVV10 is typically 25 to 35% too narrow, by our tests."], "structure": {"cell": {"a": 13.457, "b": 4.077, "c": 10.074, "beta": 119.17}, "sites": [["Rb", "2a", 0, 0, 0], ["Rb", "4i", 0.2076, 0, 0.8233], ["Rb", "4i", 0.3836, 0, 0.6198], ["Cl", "2c", 0, 0, 0.5], ["F", "4i", 0.2033, 0, 0.2848], ["F", "4i", 0.4073, 0, 0.1004]], "relaxed_in": "r²SCAN+rVV10", "starting_structure": "a calculated one from the Alexandria database"}, "values": {"refractive_index_at_long_wavelengths": 1.48, "electronic_permittivity": 2.2, "refractive_index_at_589_nm": 1.49, "birefringence_at_long_wavelengths": 0.006, "birefringence_at_589_nm": 0.006, "abbe_number": 73, "onset_of_direct_absorption_at_1_per_μm_eV": 6.89, "onset_above_band_gap_eV": 0.35, "onset_of_direct_absorption_at_10_per_μm_eV": 8.03, "direct_absorption_at_589_nm_per_μm": 0, "efficiency_of_an_ideal_solar_cell_0.5_μm_thick_by_direct_absorption_percent": 0.0}, "ground_state": {"method": "r²SCAN+rVV10", "program": "dft", "energy_above_hull_meV_per_atom": 33, "magnetic_order": "none"}, "notes_on_the_results": {"notes": ["Every transition is moved up by 0.92 eV, which makes the least direct gap 6.54 eV, as in HSE06. That is also its band gap.", "The transition across r²SCAN+rVV10's least direct gap, at Γ, is weak: its Kane energy 2|p|²/m is 0.55 eV, as a mean over polarisations. The first transition at that point whose mean Kane energy is 1 eV or more lies 0.36 eV higher.", "Direct absorption that is under 1 per μm, but can still matter in a thick piece, begins at the least direct gap of 6.54 eV.", "Some polarisation reaches 1 per μm at 6.61 eV, and at 6.94 eV all of them do, a spread of 0.33 eV. The first polarisation lies along b and the last at 24° from c, 90° apart.", "Up to 14 eV, the mean ε₂, smoothed by 0.1 eV, has peaks of 1.6 at 10.3 eV and 2.1 at 12.5 eV."]}, "run_times": {"this_property": ["HSE06 single point with band energies (10 atoms, 24 k-points, bands at 2 k-points): 12 s on 16 vCPUs (Intel Xeon).", "r²SCAN+rVV10 single point with independent-particle optics (10 atoms, 81 k-points, 89 bands, k·p interpolation between the k-points): 55 s on 4 vCPUs (Intel Xeon).", "r²SCAN+rVV10 single point with independent-particle optics (10 atoms, 81 k-points, 1 k-point for the optics, 29 empty bands): 25 s on 4 vCPUs (Intel Xeon).", "Together these used 8.5 vCPU-minutes."]}}